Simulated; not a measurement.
{"formula": "HoTiSi", "space_group": "P4/nmm", "property": "a calculation that gave no result", "of": {"calculation": "the spins' linear response", "settings": {"transition": "Curie", "functional": "r2SCAN"}}, "method": {"name": "the spins' linear response, for the crystal as relaxed in r²SCAN", "program": "our DFT code"}, "notes": ["The remaining notes are on the crystal's structure and ground state.", "Ho is calculated as trivalent, with its 4f electrons held in the core, so their moment and levels are left out. Its PAW file is pslibrary's, regenerated with an added f projector that was set by agreement with VASP.", "r²SCAN can give a metal moments that are too large, or that the real one lacks, and can choose the wrong order."], "structure": {"origin_choice": 2, "cell": {"a": 4.002, "c": 7.605}, "sites": [["Ho", "2c", 0.25, 0.25, 0.3483], ["Ti", "2a", 0.75, 0.25, 0], ["Si", "2c", 0.25, 0.25, 0.7608]], "relaxed_in": "r²SCAN", "starting_structure": "a calculated one from the Materials Project"}, "ground_state": {"method": "r²SCAN", "program": "our DFT code", "energy_above_hull_meV_per_atom": 0, "magnetic_order_without_4f_moments": "ferromagnetic"}, "notes_on_the_results": {"notes": ["The calculation in r²SCAN gave no ordering temperature. The response couldn't be completed, as happens where a moment dies on the finer mesh or the state is unstable, so there are no values."]}, "run_times": {"this_calculation": ["Our DFT code, r²SCAN single point (6 atoms, 128 k-points, spin-polarised, light settings): 9 s on 4 vCPUs (AMD EPYC).", "Our DFT code, r²SCAN single point with exchange couplings, stopped by an error (6 atoms, 864 k-points, spin-polarised): 76 s on 16 vCPUs (AMD EPYC).", "Together these used 21 vCPU-minutes."]}}